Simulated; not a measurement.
{"material": "Au(111) on W₂C(111) (ζ-Fe₂N structure)", "family": "metal films on conducting carbides and nitrides", "design": {"metal": "Au(111)", "substrate": "W2C(111)"}, "interface": "Au(111) on W₂C(111) (ζ-Fe₂N structure)", "metal_structure": "fcc", "model": "A clean film on a clean face, at 0 K. It is strained to a common cell with at least six of its atoms to a layer, and never to a smaller one or a multiple of that, even where the two lattices match, so it usually meets the face at many different sites. The work of adhesion is the work to part them, or twice the metal's surface energy if that is less. The contact angle follows from it by the Young–Dupré equation.", "method": "r²SCAN+rVV10 with PAW at 450 eV, in the DFT code. The learned potential PET-MAD searched for the face's reconstruction and the film's placing, and DFT relaxed the lowest that it found, with the ceramic's lower half held and the film's outer layers rigid. There is no dipole correction. Each material's crystal and surface energy, and an insulator's band edges, were calculated once beforehand, and aren't among this design's timed runs.", "check_against_measurements": {"summary": "The work of adhesion was compared with published wetting, mostly read at second hand (Samsonov 1980, Xiao 1996, Nicholas 1998, Frage 2002, and others). Nearly all is of liquid drops, whose works were divided by 0.78, the median ratio of the liquids' measured tensions to the calculated surface energies. Only six pairs on these crystals were scored, too few for a verdict. Changes between Ag, Cu, Co and Ni on TiN were 0.89 J/m² off, against 1.68 for predicting none. The one change of substrate was 2.7 J/m² off, against a single doubtful angle for Co on ZrN, so the least change is supported only for a change of metal. On TiN and TiC, Ag, Cu, Co and Sn came out 0.5 to 1.2 J/m² too high. Pairs that reacted in the laboratory or were disputed were left out, though some are allowed here, such as Co on TiC. The angle was not scored, and the height is unchecked. Those six are all on the rock salt structure. Two that were found later, Cu on Mo₂C and Ag on Ti₂SnC, were missed by 0.1 and 0.2 J/m². The second was calculated to wet fully, so its value is just twice silver's surface energy. The other structures are unchecked, as are films of Sb, Bi and compounds.", "properties": {"work of adhesion": {"bar": "missed, with an error in a change of 1.30 J/m² where at most 0.45 was allowed, on 4 independent changes where 8 were needed", "least_change_taken_as_resolved": "1.5 J/m²"}}}, "work_of_adhesion_J_per_m2": 2.45, "work_to_part_J_per_m2": 2.89, "work_to_part_before_sides_relax_J_per_m2": 3.4, "work_to_part_by_PET_MAD_J_per_m2": 2.15, "contact_angle_degrees": 0, "metal_surface_energy_J_per_m2": 1.22, "ceramic_surface_energy_mean_of_both_faces_J_per_m2": 3.06, "first_layer_above_highest_ceramic_atom_angstrom": 1.76, "first_layer_to_nearest_ceramic_atom": {"Au–W": {"least_angstrom": 2.62, "mean_angstrom": 2.82}, "Au–C": {"least_angstrom": 2.27, "mean_angstrom": 3.16}}, "in_the_top_angstrom_of_a_cell_of_the_bare_face": "3 W and 3 C", "area_angstrom2": 98.1, "film_principal_strains": [0.0573, -0.0193], "angle_as_laid_between_film_shortest_in_plane_bond_and_face_shortest_repeat_degrees": 10.2, "k_mesh": [4, 2, 1], "crystals": ["W₂C is indexed in Pbcn, with a = 4.710 Å, b = 6.064 Å, c = 5.195 Å, as DFT relaxed it. It started from the Materials Project's entry mp-2034, which PET-MAD relaxed first."], "structure_relaxed_by_PET_MAD": {"cell_angstrom": [[-3.164, 6.997, 0.0], [-10.861, -6.997, 0.0], [0.0, 0.0, 28.252]], "elements": ["W", "W", "W", "W", "C", "C", "C", "C", "W", "W", "W", "W", "C", "C", "C", "C", "W", "W", "W", "W", "W", "W", "W", "W", "W", "W", "W", "W", "C", "C", "C", "C", "W", "W", "W", "W", "C", "C", "C", "C", "W", "W", "W", "W", "W", "W", "W", "W", "W", "W", "W", "W", "C", "C", "C", "C", "W", "W", "W", "W", "C", "C", "C", "C", "W", "W", "W", "W", "W", "W", "W", "W", "Au", "Au", "Au", "Au", "Au", "Au", "Au", "Au", "Au", "Au", "Au", "Au", "Au", "Au", "Au", "Au", "Au", "Au", "Au", "Au", "Au", "Au", "Au", "Au", "Au", "Au", "Au", "Au", "Au", "Au", "Au", "Au", "Au", "Au", "Au", "Au", "Au", "Au", "Au", "Au", "Au", "Au", "Au", "Au", "Au", "Au", "Au", "Au", "Au", "Au", "Au", "Au"], "positions_angstrom": [[-3.513, -0.291, 5.623], [-10.526, -0.291, 5.623], [-4.371, 4.711, 5.773], [-8.219, -2.286, 5.773], [-4.809, 1.266, 5.622], [-11.822, 1.266, 5.622], [-6.449, 4.571, 5.5], [-10.298, -2.426, 5.5], [-5.278, -2.539, 6.158], [-12.291, -2.539, 6.158], [-6.193, 2.601, 6.373], [-10.042, -4.396, 6.373], [-2.898, 6.001, 6.308], [-6.747, -0.995, 6.308], [-1.279, 2.38, 6.342], [-8.292, 2.38, 6.342], [-3.351, 2.369, 6.717], [-7.2, -4.628, 6.717], [-1.218, 0.372, 6.924], [-8.231, 0.372, 6.924], [-5.336, 0.063, 7.44], [-12.348, 0.063, 7.44], [-3.042, -1.857, 7.73], [-10.055, -1.857, 7.73], [-3.382, 4.931, 8.267], [-7.23, -2.066, 8.267], [-8.165, 3.022, 8.517], [-12.014, -3.974, 8.517], [-3.234, 2.855, 8.732], [-7.082, -4.141, 8.732], [-1.654, -0.592, 8.719], [-8.666, -0.592, 8.719], [-5.315, 2.727, 8.983], [-9.164, -4.27, 8.983], [-3.067, 0.824, 9.302], [-10.08, 0.824, 9.302], [-6.735, 4.201, 9.532], [-10.584, -2.795, 9.532], [-5.153, 0.703, 9.532], [-12.166, 0.703, 9.532], [-7.236, 0.552, 9.764], [-11.093, -6.439, 9.767], [-5.039, -1.355, 10.055], [-12.046, -1.354, 10.039], [-5.266, 5.315, 10.515], [-9.107, -1.683, 10.501], [-3.076, 3.522, 10.746], [-6.909, -3.479, 10.738], [-7.254, 3.152, 11.23], [-11.109, -3.836, 11.245], [-4.962, 1.288, 11.594], [-11.988, 1.276, 11.57], [-7.077, 1.067, 11.788], [-10.93, -5.924, 11.792], [-7.089, 3.815, 13.323], [-10.87, -3.17, 13.412], [-2.186, 0.919, 12.033], [-9.216, 0.926, 11.982], [-3.059, 5.947, 12.154], [-6.918, -1.029, 12.224], [-3.54, 2.439, 12.556], [-7.407, -4.615, 12.578], [-1.963, -1.075, 12.611], [-9.003, -1.05, 12.601], [-4.046, -1.281, 12.614], [-11.065, -1.266, 12.595], [-5.005, 3.871, 13.016], [-8.85, -3.137, 12.897], [-2.089, 3.643, 13.364], [-6.013, -3.353, 13.381], [-7.092, 1.835, 13.662], [-10.75, -5.182, 13.675], [-4.701, 0.612, 14.465], [-5.649, 5.835, 15.487], [-3.459, 4.086, 15.6], [-7.218, 0.124, 15.732], [-5.171, -1.877, 15.714], [-5.914, 2.872, 15.871], [-7.912, -2.542, 15.43], [-9.025, 2.297, 15.746], [-11.207, -2.924, 15.739], [-8.986, -5.083, 15.696], [-10.126, -0.291, 15.628], [-12.834, -5.432, 15.398], [-12.836, -0.586, 14.695], [-4.388, 2.48, 18.081], [-2.481, 0.342, 17.9], [-3.62, 5.267, 18.043], [-7.467, 1.902, 18.1], [-5.396, -0.196, 18.025], [-6.559, 4.636, 18.031], [-8.5, -0.802, 18.031], [-6.443, -2.907, 18.032], [-11.556, -1.248, 17.972], [-9.447, -3.424, 17.982], [-10.525, 1.396, 18.037], [-12.429, -3.976, 17.988], [-10.394, -6.117, 17.928], [-4.916, 4.125, 20.385], [-2.864, 1.973, 20.385], [-0.811, -0.18, 20.385], [-7.909, 3.587, 20.385], [-5.857, 1.434, 20.385], [-3.804, -0.718, 20.385], [-8.85, 0.896, 20.385], [-6.798, -1.257, 20.385], [-11.843, 0.358, 20.385], [-9.791, -1.795, 20.385], [-7.739, -3.948, 20.385], [-12.784, -2.333, 20.385], [-10.732, -4.486, 20.385], [-4.175, 0.896, 22.752], [-5.286, 5.74, 22.752], [-3.234, 3.587, 22.752], [-7.168, 0.358, 22.752], [-5.116, -1.795, 22.752], [-6.227, 3.049, 22.752], [-8.109, -2.333, 22.752], [-9.221, 2.511, 22.752], [-11.102, -2.871, 22.752], [-9.05, -5.024, 22.752], [-10.162, -0.18, 22.752], [-12.043, -5.562, 22.752], [-13.155, -0.718, 22.752]]}, "structure_relaxed_by_DFT": {"cell_angstrom": [[-3.164, 6.997, 0.0], [-10.861, -6.997, 0.0], [0.0, 0.0, 28.252]], "elements": ["W", "W", "W", "W", "C", "C", "C", "C", "W", "W", "W", "W", "C", "C", "C", "C", "W", "W", "W", "W", "W", "W", "W", "W", "W", "W", "W", "W", "C", "C", "C", "C", "W", "W", "W", "W", "C", "C", "C", "C", "W", "W", "W", "W", "W", "W", "W", "W", "W", "W", "W", "W", "C", "C", "C", "C", "W", "W", "W", "W", "C", "C", "C", "C", "W", "W", "W", "W", "W", "W", "W", "W", "Au", "Au", "Au", "Au", "Au", "Au", "Au", "Au", "Au", "Au", "Au", "Au", "Au", "Au", "Au", "Au", "Au", "Au", "Au", "Au", "Au", "Au", "Au", "Au", "Au", "Au", "Au", "Au", "Au", "Au", "Au", "Au", "Au", "Au", "Au", "Au", "Au", "Au", "Au", "Au", "Au", "Au", "Au", "Au", "Au", "Au", "Au", "Au", "Au", "Au", "Au", "Au"], "positions_angstrom": [[-3.513, -0.291, 5.623], [-10.526, -0.291, 5.623], [-4.371, 4.711, 5.773], [-8.219, -2.286, 5.773], [-4.809, 1.266, 5.622], [-11.822, 1.266, 5.622], [-6.449, 4.571, 5.5], [-10.298, -2.426, 5.5], [-5.278, -2.539, 6.158], [-12.291, -2.539, 6.158], [-6.193, 2.601, 6.373], [-10.042, -4.396, 6.373], [-2.898, 6.001, 6.308], [-6.747, -0.995, 6.308], [-1.279, 2.38, 6.342], [-8.292, 2.38, 6.342], [-3.351, 2.369, 6.717], [-7.2, -4.628, 6.717], [-1.218, 0.372, 6.924], [-8.231, 0.372, 6.924], [-5.336, 0.063, 7.44], [-12.348, 0.063, 7.44], [-3.042, -1.857, 7.73], [-10.055, -1.857, 7.73], [-3.382, 4.931, 8.267], [-7.23, -2.066, 8.267], [-8.165, 3.022, 8.517], [-12.014, -3.974, 8.517], [-3.234, 2.855, 8.732], [-7.082, -4.141, 8.732], [-1.654, -0.592, 8.719], [-8.666, -0.592, 8.719], [-5.315, 2.727, 8.983], [-9.164, -4.27, 8.983], [-3.067, 0.824, 9.302], [-10.08, 0.824, 9.302], [-6.735, 4.201, 9.532], [-10.584, -2.795, 9.532], [-5.153, 0.703, 9.532], [-12.166, 0.703, 9.532], [-7.243, 0.564, 9.756], [-11.103, -6.428, 9.769], [-5.032, -1.357, 10.067], [-12.036, -1.355, 10.058], [-5.238, 5.297, 10.496], [-9.096, -1.697, 10.486], [-3.059, 3.565, 10.734], [-6.906, -3.449, 10.732], [-7.254, 3.172, 11.23], [-11.092, -3.82, 11.253], [-4.998, 1.291, 11.584], [-12.005, 1.292, 11.55], [-7.09, 1.085, 11.767], [-10.933, -5.896, 11.78], [-7.111, 3.853, 13.328], [-10.887, -3.167, 13.427], [-2.195, 0.965, 12.022], [-9.222, 0.968, 11.954], [-3.065, 5.987, 12.197], [-6.951, -1.004, 12.224], [-3.564, 2.464, 12.547], [-7.428, -4.603, 12.592], [-1.996, -1.042, 12.585], [-9.039, -1.016, 12.562], [-4.1, -1.255, 12.608], [-11.115, -1.248, 12.628], [-5.032, 3.894, 13.003], [-8.866, -3.122, 12.886], [-2.114, 3.642, 13.361], [-6.028, -3.351, 13.381], [-7.05, 1.877, 13.633], [-10.762, -5.181, 13.668], [-4.594, 0.694, 14.496], [-5.549, 5.882, 15.383], [-3.468, 4.077, 15.563], [-7.181, 0.078, 15.58], [-5.109, -1.848, 15.643], [-5.924, 2.91, 15.825], [-7.94, -2.546, 15.439], [-8.979, 2.307, 15.73], [-11.062, -2.908, 15.679], [-8.847, -5.121, 15.569], [-10.061, -0.292, 15.418], [-12.834, -5.4, 15.416], [-12.905, -0.591, 14.789], [-4.33, 2.484, 17.946], [-2.44, 0.322, 17.842], [-3.578, 5.272, 17.952], [-7.41, 1.868, 17.969], [-5.364, -0.161, 17.887], [-6.541, 4.656, 17.907], [-8.499, -0.807, 17.888], [-6.398, -2.889, 17.914], [-11.539, -1.201, 17.818], [-9.387, -3.456, 17.878], [-10.479, 1.381, 17.93], [-12.38, -3.954, 17.871], [-10.394, -6.106, 17.732], [-4.907, 4.14, 20.192], [-2.854, 1.988, 20.192], [-0.802, -0.165, 20.192], [-7.9, 3.602, 20.192], [-5.848, 1.45, 20.192], [-3.795, -0.703, 20.192], [-8.841, 0.911, 20.192], [-6.788, -1.242, 20.192], [-11.834, 0.373, 20.192], [-9.782, -1.78, 20.192], [-7.729, -3.933, 20.192], [-12.775, -2.318, 20.192], [-10.723, -4.471, 20.192], [-4.166, 0.911, 22.559], [-5.277, 5.755, 22.559], [-3.225, 3.602, 22.559], [-7.159, 0.373, 22.559], [-5.107, -1.78, 22.559], [-6.218, 3.064, 22.559], [-8.1, -2.318, 22.559], [-9.211, 2.526, 22.559], [-11.093, -2.856, 22.559], [-9.041, -5.009, 22.559], [-10.152, -0.165, 22.559], [-12.034, -5.547, 22.559], [-13.146, -0.703, 22.559]]}, "work_of_adhesion_is_capped": "The calculated work to part is larger than the metal's own work of cohesion, so the work of adhesion is the latter. The work to part is the interface's, and a margin of under about 0.1 J/m² doesn't settle which would break first.", "run_times": ["search of a film's placings with PET-MAD (124 atoms): 100 s on 16 vCPUs (AMD EPYC).", "r²SCAN+rVV10 relaxation of a slab, 5 runs (52 to 124 atoms): 65 to 643 s each on 16 vCPUs (AMD EPYC)."]}